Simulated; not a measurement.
{"formula": "Cu2SiS3", "space_group": "Cc", "property": "point defect", "of": {"defect": "interstitial Cu"}, "method": {"name": "r²SCAN supercell at one k-point, searched from several starting structures in PBEsol, corrected for its size, and set against HSE06's band edges", "program": "VASP 6.6.1, with our DFT code for the band edges and the permittivity, and pydefect 0.10.1 for the correction", "known_error": "This sort of defect wasn't checked systematically, but donors' levels deeper than 0.1 eV were 0.4 eV from measured ones on average, and anion vacancies' 0.6 eV; formation energies were 0.5 eV off for Schottky and Frenkel pairs, nearly all in halides, and a like calculation of neutral oxygen vacancies was 0.8 eV off."}, "notes": ["Charges from +3 to −1 were calculated, in a supercell of 48 atoms whose images lie 9.6 Å apart. There, at one mean-value k-point, away from Γ, VASP relaxed ten defect structures with PBEsol, and then, with r²SCAN, the best at each charge that the defect held. A relaxation stops, often at its first step in the second functional, once it is predicted to gain under 4 meV more in the first or 8 meV in the second, and that gain is counted. One that runs out of steps may have up to 50 meV left. The size correction (after Kumagai and Oba) uses a static permittivity of 9.0 to 10.7 by axis.", "Where Cu has a partly filled d or f shell, its levels are less sure, since r²SCAN misplaces such a shell.", "Each charge's spin was chosen in PBEsol, at a k-point that splits degenerate levels, so a higher one may be the true one. Only its likeliest places were calculated, so a lower one may have been missed. Only the nearest neighbours are listed, so longer bonds may be left out. HSE06 often makes so wide a gap too narrow, by a few tenths of an eV or, in the widest, by over 2 eV, so levels may lie further from one edge or both than is given, and one just inside the true gap may be missed. The edges' error also passes into the formation energies of charged states, and of those with a shallow or localised carrier.", "The remaining notes are on the crystal's structure and ground state.", "r²SCAN puts Cu's and Ag's filled d levels too high, so such a compound's gap is typically 0.6 to 1.1 eV too narrow, and can close."], "values": {"host_band_gap_eV": 2.46, "stable_charges": [1, -1], "transition_levels": [{"charges": "+1/-1", "above_valence_band_eV": 1.76, "below_conduction_band_eV": 0.69}], "formation_energy_with_fermi_level_at_valence_band_top_eV": {"+1": 0.56, "0": 2.45, "-1": 4.08}, "formation_energy_with_fermi_level_in_mid_gap_eV": 1.78, "growth_for_these_energies": {"favours_the_defect": "most", "chemical_potentials_from_elements_at_0_K_eV": {"Cu": -0.03}, "in_equilibrium_with": ["the phases into which the crystal would decompose, in its place", "solid Cu₄Si from our own calculations", "solid Cu₅Si₂S₇ (structure by analogy)"]}, "capture_of_a_carrier": {"charge_before": -1, "captures": "hole", "zero_phonon_line_eV": 1.64, "relaxation_energy_eV": 0.35, "mean_phonon_energy_meV": 31, "huang_rhys_factor": 11.2, "classical_barrier_to_nonradiative_capture_eV": 1.19, "emission_peak_if_radiative_eV": 1.29, "emission_width_at_300_K_eV": 0.33}}, "structure": {"cell": {"a": 6.308, "b": 11.103, "c": 6.288, "beta": 108.32}, "sites": [["Cu", "4a", 0, 0.0875, 0], ["Cu", "4a", 0, 0.2549, 0.4969], ["Si", "4a", 0.0215, 0.4152, 0.0197], ["S", "4a", 0.3716, 0.4158, 0.1168], ["S", "4a", 0.3821, 0.2387, 0.6171], ["S", "4a", 0.387, 0.0758, 0.1442]], "relaxed_in": "r²SCAN", "starting_structure": "a calculated one from the Materials Project"}, "ground_state": {"method": "r²SCAN", "program": "our DFT code", "energy_above_hull_meV_per_atom": 6, "magnetic_order": "none"}, "notes_on_the_results": {"notes": ["Aligned by the mean electrostatic potential, HSE06's valence-band top lies 0.72 eV below r²SCAN's, and its conduction-band bottom 0.11 eV above r²SCAN's, whose gap is 1.63 eV with the supercell's settings. Unless it is said below, a deep level stays put while those edges move, so its depth changes by that edge's shift.", "The level (+1/−1) takes more than one electron at once (negative U), and there the charge 0 lies 0.13 eV higher.", "At a charge of +1, it has 3 S at 2.22 to 2.36 Å and 3 Cu at 2.42 to 2.66 Å, and one Cu atom has moved 1.2 Å away from it. At a charge of −1, it has 2 S at 2.23 to 2.32 Å, 1 Si at 2.31 Å and 3 Cu at 2.45 to 2.58 Å, and one Cu atom has moved 1.0 Å away from it.", "These energies put the crystal 6 meV per atom above its competing phases of other formulas, which is within the functional's error, so it is taken as level with them, which narrows the chemical potentials' range or fixes them. From its element at 0 K, whatever else that would form, it costs 0.03 eV less.", "At a charge of −1 the defect can capture a hole from the valence-band top, which frees 1.64 eV. The atoms then move, by 3.0 amu^½ Å in mass-weighted distance, and give 0.35 eV to phonons, so the emission peaks at 1.29 eV. Of that relaxation, 0.04 eV is the correction for the cell's size, mostly for the ions' polarisation beyond it. The motion and its forces are only those within the cell. By the forces that set off that motion, the phonons' mean energy is 31 meV, and so the Huang–Rhys factor is 11. That makes the band 0.25 eV wide at half its height in the cold, and 0.33 eV at 300 K. The two states' parabolas cross 1.2 eV up, which is the classical barrier to capture without light. Any error in HSE06's gap passes into these energies. This capture is at the level (0/−1), 1.64 eV above the valence-band top and 0.82 eV below the conduction-band bottom. That isn't among the levels above, since the state at a charge of 0 misses being stable by 0.13 eV where it comes nearest. In that state, with one unpaired electron and 67% of the atoms' spin on one Si, one Cu and three S, it has 2 S at 2.27 to 2.34 Å, 3 Cu at 2.43 to 2.53 Å and 1 Si at 2.48 Å, and one Cu atom has moved 1.0 Å away from it. Stiff modes rule the phonons' mean energy, so the Huang–Rhys factor is a lower bound. In our tests in GaN, this method's emission peaks were 0.15 to 0.9 eV too low."]}, "run_times": {"this_property": ["Our DFT code, r²SCAN single point (12 atoms, 45 k-points): 6 s on 4 vCPUs (AMD EPYC 9R45).", "Our DFT code, HSE06 single point with band energies (12 atoms, 45 k-points, bands at 4 k-points): 86 s on 16 vCPUs (AMD EPYC).", "Our DFT code, r²SCAN single point with band energies (12 atoms, 108 k-points, bands at 4 k-points): 20 s on 4 vCPUs (AMD EPYC).", "Our DFT code, r²SCAN DFPT Γ-point phonons, permittivity and Born charges with their ground state (12 atoms, 80 k-points, further k-points of its own for the field's response): 86 s on 16 vCPUs (AMD EPYC).", "pydefect, finite-size charge corrections, 14 runs: 2 to 3 s each on 4 vCPUs (AMD EPYC), summing to 32 s.", "Its runs, timed or not, include those on the perfect crystal, and any on an element, but not those behind its hull of competing phases."]}}